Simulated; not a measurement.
{"film": "amorphous GeSe₂", "guest": "Sn", "charge": "0", "method": "Plane-wave PAW DFT in our DFT code, at Γ, in fixed periodic cells with one added atom of the guest. Many starts were proposed by a learned potential, and r²SCAN found every structure here, with a cutoff of 330 eV, coarse grids and a held total spin. Energies are single points at those structures, with a free spin and the program's search for lower electronic states, in r²SCAN, r²SCAN+rVV10 and PBEsol at 570 eV, and in HSE06 and DD-PBE0 at 510 eV. (The cutoffs are smooth, and the program's warnings quote their upper ends, 10% higher.) Another method may prefer another site, spin or path than r²SCAN's. DD-PBE0 is PBE0 with 1/ε∞ of exact exchange, here 0.18. A full shell with a wide gap was tested for a magnetic state only in r²SCAN. There is no spin–orbit coupling, and no thermal or zero-point term. A cell's highest filled and lowest empty Kohn–Sham levels are given where they lie at the guest, shifted for its images, which can put them outside the gap.", "cells": "The film is modelled by 6 periodic cells, with no surface, which were chosen from 10 for a low energy and a wide gap. First a learned NEP potential quenched them from the melt at a median rate of about 0.5 K/ps under 0.3 GPa, and the learned PET-MAD-S 1.6 annealed those. r²SCAN, in an earlier build of our DFT code, then aged each by keeping whichever of over 100 local disturbances lowered it, and r²SCAN+rVV10 relaxed it to zero stress. This record uses 3 of them. ", "check_against_measurements": "This film and charge haven't been checked. In the method's main check, which it missed, singly charged ions' barriers in SiO₂ and As₂Se₃ were about a quarter too low. Six looser comparisons were from 56% too low to 31% too high, and four disputed or doubtful measurements were missed by factors of 2 to 9.", "known_errors": "Cells' barriers scatter by a median 21% of their mean. A missed chain leaves a barrier too high, and a missed site too low. Searched twice as hard from another seed, 11 barriers under 2.8 eV moved by a mean of 7% (37% at worst). Higher ones are usually too high: 11 moved by a mean of 12% (39% at worst), mostly downwards. The RPA, at r²SCAN's structures, differed from 113 full shells' barriers by a mean of 4%, and VASP's r²SCAN from 14 barriers by 1%. In cells four times as large, 9 barriers at charge +1 moved by a mean of 1.4%, and 3 other saddles weren't found again. Real films have rarer and deeper traps, and other defects, than a few small cells do.", "film_alone": {"atoms_in_a_cell": {"Ge": 34, "Se": 68}, "density_g_per_cm3": 4.15, "r²SCAN_permittivity_at_Γ_as_a_median_of_three_cells": {"static": 7.86, "optical": 5.7}, "flaws_summed_over_these_cells": {"Ge with 2 bonds": 5, "Ge with 3 bonds": 3, "Se with 3 bonds": 4, "Se with 1 bonds": 1}}, "definitions": "A cell's barrier is the highest top on the lowest chain of hops found that takes the guest from its lowest site to a site at least 10 Å away, and counts from the lowest site. The search, in r²SCAN, pulled the guest from the low sites in many directions, ran elastic bands between some of them, converged the saddles that mattered, and relaxed to both sides of each. The other methods were run only at the first site and r²SCAN's one or two highest tops, so they can miss their own highest. It's that atom's own barrier, with no field and no other defect. The charge is the whole cell's, and the barrier has no correction for its images. The film's strain energy is that of its atoms as they stand, with the guest taken away, over the untouched film. Its lasting change compares the last site with the first, each emptied and relaxed. Two of the film's atoms count as bonded up to 0.33 Å over their covalent radii's sum, unless both are Si, Ge, B or P and they share two or more N, O or C neighbours. A bond is listed as broken or made only if their distance also changes by over 0.5 Å, and a metal's contacts with metals, Si or Ge aren't listed.", "this_charge's_mean_energy_over_the_stablest_at_mid-gap_eV": {"r²SCAN": 0.0, "HSE06": 0.0}, "mean_barrier_eV": {"r²SCAN": 1.46, "r²SCAN+rVV10": 1.43, "PBEsol": 1.29, "HSE06": 1.53, "DD-PBE0": 1.48}, "methods_spread_percent_of_r²SCAN's": 16, "methods_agree_on_the_cells'_order": true, "rates": {"about": "log₁₀ of the rate a second of such a move, from each method's mean barrier, with an assumed prefactor of 10¹³ a second, no field, and the film and the charge unchanged. An error of 0.2 eV is 1.5 powers of ten at 400 °C.", "100 °C": {"r²SCAN": -6.7, "r²SCAN+rVV10": -6.3, "PBEsol": -4.4, "HSE06": -7.7, "DD-PBE0": -7.0, "r²SCAN's_slowest_and_fastest_cells": [-7.7, -6.1]}, "400 °C": {"r²SCAN": 2.1, "r²SCAN+rVV10": 2.3, "PBEsol": 3.3, "HSE06": 1.5, "DD-PBE0": 1.9, "r²SCAN's_slowest_and_fastest_cells": [1.5, 2.4]}}, "by_cell": {"cell 1": {"search": "4 paths that a learned potential proposed, 125 pulls (13 of them drawing together atoms of the film that had lost a bond) and 9 bands met 96 sites and 16 converged saddles, in 7,638 force calls, of which the last 3,780 gained little or nothing.", "barrier_eV": {"r²SCAN": 1.44, "r²SCAN+rVV10": 1.44, "PBEsol": 1.43, "HSE06": 1.49, "DD-PBE0": 1.46}, "r²SCAN": {"lowest_site": {"film's_bonds_changed": {"broken": {"Se–Se": 1}}, "neighbours_Å": "Se 2.67, Se 2.77, Se 3.00, Se 3.14", "guest's_Bader_charge_e": 0.91, "cell's_moment_μB": 0, "highest_filled_level": {"share_on_the_guest": 0.01}, "film's_strain_energy_eV": 1.84, "atoms_within_3.6_Å_of_the_guest_xyz": "Se 0.92 -2.19 1.22; Se 1.36 1.40 1.97; Se 2.61 0.08 -1.47; Se -2.67 -0.81 1.45; Ge -0.81 -1.67 2.69; Ge 1.33 1.80 -2.59; Se 0.45 3.28 -0.95; Ge 3.26 1.05 0.68; Se -0.52 0.51 -3.45"}, "highest_top": {"distance_from_the_lowest_site_Å": 3.5, "film's_bonds_changed_since_then": {"broken": {"Ge–Se": 1}, "made": {"Se–Se": 1}}, "neighbours_Å": "Se 2.60, Ge 2.80, Se 3.09", "guest's_Bader_charge_e": 0.84, "cell's_moment_μB": 0, "film's_strain_energy_eV": 2.31, "atoms_within_3.6_Å_of_the_guest_xyz": "Se 0.69 -0.59 2.44; Ge -0.69 2.68 -0.42; Se -0.56 -0.98 -2.87; Se -2.75 1.44 -1.23"}, "hops": [{"top_eV": 0.98, "neighbours_at_the_top_Å": "Se 2.71, Se 2.83, Se 2.84", "next_site_eV": 0.44, "neighbours_there_Å": "Se 2.71, Se 2.78, Se 2.88", "guest_moves_Å": 1.9, "film's_largest_move_Å": 1.8, "lesser_sites_passed": 1}, {"top_eV": 0.78, "neighbours_at_the_top_Å": "Se 2.63, Ge 2.95, Se 2.98", "next_site_eV": 0.58, "neighbours_there_Å": "Se 2.60, Se 2.91, Ge 2.93", "guest_moves_Å": 0.8, "film's_largest_move_Å": 2.3, "lesser_sites_passed": 1}, {"top_eV": 1.44, "neighbours_at_the_top_Å": "Se 2.60, Ge 2.80, Se 3.09", "next_site_eV": 0.31, "neighbours_there_Å": "Se 2.67, Ge 2.71, Se 3.03, Se 3.07, Se 3.13", "guest_moves_Å": 3.4, "film's_largest_move_Å": 0.7}, {"top_eV": 1.16, "neighbours_at_the_top_Å": "Se 2.81, Se 2.86, Se 2.90, Se 2.96, Ge 3.01", "next_site_eV": 0.15, "neighbours_there_Å": "Se 2.81, Se 2.83, Se 2.83", "guest_moves_Å": 2.7, "film's_largest_move_Å": 1.5}, {"top_eV": 0.85, "neighbours_at_the_top_Å": "Se 2.71, Se 2.82, Se 2.92", "next_site_eV": 0.46, "neighbours_there_Å": "Se 2.71, Se 2.80, Se 2.93", "guest_moves_Å": 0.4, "film's_largest_move_Å": 2.4, "lesser_sites_passed": 1}, {"top_eV": 1.0, "neighbours_at_the_top_Å": "Se 2.59, Se 2.86, Ge 3.08", "next_site_eV": 0.34, "neighbours_there_Å": "Se 2.62, Se 2.69, Ge 2.76, Ge 2.82, Se 2.88", "guest_moves_Å": 4.1, "film's_largest_move_Å": 0.9, "lesser_sites_passed": 2}], "film's_bonds_changed_at_the_end": {"broken": {"Ge–Se": 3}, "made": {"Ge–Se": 1, "Se–Se": 1}}, "lasting_change_in_the_film_eV": 1.09}}, "cell 2": {"search": "182 pulls and 13 bands met 102 sites and 20 converged saddles, in 10,029 force calls, of which the last 4,028 gained little or nothing.", "barrier_eV": {"r²SCAN": 1.53, "r²SCAN+rVV10": 1.51, "PBEsol": 1.38, "HSE06": 1.64, "DD-PBE0": 1.59}, "r²SCAN": {"lowest_site": {"film's_bonds_changed": {"broken": {"Se–Se": 1}}, "neighbours_Å": "Se 2.69, Se 2.79, Se 2.91", "guest's_Bader_charge_e": 0.94, "cell's_moment_μB": 0, "film's_strain_energy_eV": 1.73, "atoms_within_3.6_Å_of_the_guest_xyz": "Se 2.16 0.27 1.58; Se -1.50 -1.20 2.02; Se 0.91 -2.71 -0.53; Se -0.85 -1.22 -2.97; Ge -0.23 -3.09 1.49"}, "highest_top": {"distance_from_the_lowest_site_Å": 6.6, "film's_bonds_changed_since_then": "none", "neighbours_Å": "Se 2.77, Se 2.92, Se 2.98", "guest's_Bader_charge_e": 1.0, "cell's_moment_μB": 0, "film's_strain_energy_eV": 2.35, "atoms_within_3.6_Å_of_the_guest_xyz": "Se -2.14 -0.46 1.70; Se -0.17 2.83 0.71; Se -0.22 0.02 -2.98; Se -3.13 -0.21 -1.57"}, "hops": [{"top_eV": 0.75, "neighbours_at_the_top_Å": "Se 2.70, Se 2.96, Se 3.11", "next_site_eV": 0.42, "neighbours_there_Å": "Se 2.67, Se 2.87, Se 2.97, Se 3.08, Se 3.16", "guest_moves_Å": 3.7, "film's_largest_move_Å": 0.7, "lesser_sites_passed": 1}, {"top_eV": 1.38, "neighbours_at_the_top_Å": "Se 2.71, Se 2.74, Se 2.90, Se 2.94, Se 3.13, Ge 3.16", "next_site_eV": 1.13, "neighbours_there_Å": "Se 2.70, Se 2.83, Se 3.00, Se 3.06", "guest_moves_Å": 2.5, "film's_largest_move_Å": 2.0, "lesser_sites_passed": 1}, {"top_eV": 1.53, "neighbours_at_the_top_Å": "Se 2.77, Se 2.92, Se 2.98", "next_site_eV": 0.89, "neighbours_there_Å": "Se 2.88, Se 3.12, Se 3.13, Se 3.14, Se 3.18", "guest_moves_Å": 3.1, "film's_largest_move_Å": 1.6, "lesser_sites_passed": 3}, {"top_eV": 1.28, "top_is": "the highest point of a pull or a band, as no saddle converged", "neighbours_at_the_top_Å": "Se 2.74, Se 2.89, Se 2.91", "next_site_eV": 0.86, "neighbours_there_Å": "Se 2.67, Ge 2.79, Se 3.07, Se 3.18", "guest_moves_Å": 1.6, "film's_largest_move_Å": 1.2}, {"top_eV": 1.35, "neighbours_at_the_top_Å": "Se 2.64, Se 2.83, Se 3.11", "next_site_eV": 1.2, "neighbours_there_Å": "Se 2.65, Se 2.81, Se 2.93, Se 3.18", "guest_moves_Å": 3.1, "film's_largest_move_Å": 1.3}], "film's_bonds_changed_at_the_end": {"broken": {"Ge–Se": 1}, "made": {"Se–Se": 1}}, "lasting_change_in_the_film_eV": 0.0}}, "cell 3": {"search": "167 pulls and 6 bands met 118 sites and 17 converged saddles, in 9,950 force calls, of which the last 4,168 gained little or nothing.", "barrier_eV": {"r²SCAN": 1.41, "r²SCAN+rVV10": 1.35, "PBEsol": 1.05, "HSE06": 1.47, "DD-PBE0": 1.38}, "r²SCAN": {"lowest_site": {"film's_bonds_changed": {"broken": {"Ge–Se": 2, "Se–Se": 1}, "made": {"Ge–Se": 2}}, "neighbours_Å": "Se 2.63, Se 2.69, Se 2.85", "guest's_Bader_charge_e": 0.94, "cell's_moment_μB": 0, "film's_strain_energy_eV": 1.58, "atoms_within_3.6_Å_of_the_guest_xyz": "Se -0.65 1.26 2.21; Se -2.49 -0.39 -0.92; Se -0.01 -2.68 0.99; Se 0.67 2.96 -1.10; Ge -2.09 -2.56 -0.24; Se 1.99 -0.66 -2.84"}, "highest_top": {"distance_from_the_lowest_site_Å": 8.6, "film's_bonds_changed_since_then": {"broken": {"Ge–Se": 1}, "made": {"Se–Se": 1}}, "neighbours_Å": "Se 2.71, Se 2.74", "guest's_Bader_charge_e": 0.98, "cell's_moment_μB": 0, "film's_strain_energy_eV": 2.17, "atoms_within_3.6_Å_of_the_guest_xyz": "Se 1.45 1.71 -1.52; Se 2.34 -1.02 0.98"}, "hops": [{"top_eV": 0.49, "neighbours_at_the_top_Å": "Se 2.66, Se 2.71", "next_site_eV": 0.14, "neighbours_there_Å": "Se 2.66, Se 2.67, Se 2.89", "guest_moves_Å": 2.3, "film's_largest_move_Å": 2.3, "lesser_sites_passed": 1}, {"top_eV": 1.17, "top_is": "the highest point of a pull or a band, as no saddle converged", "neighbours_at_the_top_Å": "Se 2.61, Se 2.82", "next_site_eV": 0.3, "neighbours_there_Å": "Se 2.66, Se 2.69, Se 2.86", "guest_moves_Å": 1.2, "film's_largest_move_Å": 1.7}, {"top_eV": 0.59, "neighbours_at_the_top_Å": "Se 2.64, Se 2.64", "next_site_eV": 0.04, "neighbours_there_Å": "Se 2.63, Se 2.67, Se 3.01, Se 3.02", "guest_moves_Å": 2.5, "film's_largest_move_Å": 0.5}, {"top_eV": 1.15, "neighbours_at_the_top_Å": "Se 2.76, Se 2.84, Se 2.88, Se 3.18", "next_site_eV": 0.42, "neighbours_there_Å": "Se 2.66, Se 2.82, Se 3.01", "guest_moves_Å": 5.2, "film's_largest_move_Å": 3.3, "lesser_sites_passed": 2}, {"top_eV": 1.41, "neighbours_at_the_top_Å": "Se 2.71, Se 2.74", "next_site_eV": 0.75, "neighbours_there_Å": "Se 2.62, Se 2.94, Se 2.94, Se 3.01", "guest_moves_Å": 6.2, "film's_largest_move_Å": 3.1, "lesser_sites_passed": 6}], "film's_bonds_changed_at_the_end": {"broken": {"Ge–Se": 1}, "made": {"Ge–Se": 1}}, "lasting_change_in_the_film_eV": 1.01}}}, "doubts": ["Some of these results are doubtful; see the notes after them."], "notes_on_the_results": {"doubts": ["At the lowest site in cell 1, the guest binds to or undoes a flaw of the cell's own (Se with 3 bonds), which may hold some of the charge, and may be rarer in a real film.", "In cell 1 the guest leaves the film damaged, so a lower way probably exists, which may be a collective one.", "At the lowest site in cell 3, the guest binds to or undoes a flaw of the cell's own (Se with 1 bonds, Se with 3 bonds), which may hold some of the charge, and may be rarer in a real film.", "In cell 3 the guest leaves the film damaged, so a lower way probably exists, which may be a collective one."]}, "run_times": ["further relaxations at one charge, in r²SCAN at the searches' cutoff, in our DFT code, 3 runs (103 atoms): 126 to 148 s each on one H100.", "a stretch of the search for hops, in r²SCAN at the searches' cutoff, in our DFT code, 4 runs (103 atoms): 450 to 1,308 s each on one H100.", "searches for saddles and their ends with a learned potential, and not DFT, 2 runs (103 atoms): 299 to 316 s each on one shared H100.", "saddles from proposed paths, in r²SCAN at the searches' cutoff, in our DFT code (103 atoms): 102 s on one H100.", "bands that could complete a lower chain, in r²SCAN at the searches' cutoff, in our DFT code, 3 runs (103 atoms): 36 to 49 s each on one H100.", "single points in r²SCAN, with the search for lower states, in our DFT code, 11 runs (102 to 103 atoms): 601 to 2,900 s each on 8 vCPUs (AMD EPYC 9755).", "single points in r²SCAN, then r²SCAN+rVV10, then PBEsol, with the search for lower states, in our DFT code, 7 runs (103 atoms): 432 to 703 s each on 8 vCPUs (AMD EPYC 9755).", "single points in HSE06, then DD-PBE0, with the search for lower states, in our DFT code, 6 runs (103 atoms): 49 to 51 s each on one H100.", "single points in HSE06, then DD-PBE0, with the search for lower states, in our DFT code (103 atoms): 2,759 s on 16 vCPUs (AMD EPYC 9755).", "relaxations of the film with the guest taken out, in r²SCAN at the searches' cutoff, in our DFT code, 3 runs (102 atoms): 726 to 955 s each on 4 vCPUs (AMD EPYC 9755)."]}